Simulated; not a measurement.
{"material": "CuAu(101) on SrHfO₃(001) (orthorhombic perovskite structure)", "family": "metal films on oxides and halides", "design": {"metal": "CuAu(101)", "substrate": "SrHfO3(001)"}, "interface": "CuAu(101) on SrHfO₃(001) (orthorhombic perovskite structure)", "metal_structure": "L1₀", "model": "A clean film on a clean face, at 0 K. It is strained to a common cell with at least six of its atoms to a layer, and never to a smaller one or a multiple of that, even where the two lattices match, so it usually meets the face at many different sites. The work of adhesion is the work to part them, or twice the metal's surface energy if that is less. The contact angle follows from it by the Young–Dupré equation.", "method": "r²SCAN+rVV10 with PAW at 450 eV, in the DFT code. The learned potential PET-MAD searched for the face's reconstruction and the film's placing, and DFT relaxed the lowest that it found, with the ceramic's lower half held and the film's outer layers rigid. There is no dipole correction. Each material's crystal and surface energy, and an insulator's band edges, were calculated once beforehand, and aren't among this design's timed runs.", "check_against_measurements": {"summary": "The work of adhesion was compared with published wetting, mostly read at second hand (Harding 1970, Ogino 1973, Li 1992, Gladkikh 2015, and others). Nearly all is of liquid drops, whose works were divided by 0.78, the median ratio of the liquids' measured tensions to the calculated surface energies. On 46 pairs, changes were 0.73 J/m² off, against 0.84 for predicting none, but changes of substrate alone were no better than predicting none, and Fe, Co and Ni on silica came out about 1 J/m² too low. So the least change is supported only for a change of metal. A single contact angle, fitted to all pairs, does better, at 0.60. Pairs that reacted in the laboratory were left out, though some are allowed here, such as Ti on MgO. The angle was not scored, and the height and the barrier are unchecked. Three pairs that were found later, on Y₂O₃ and BaTiO₃, were missed by 0.4 to 0.6 J/m², and leave those figures nearly as they are. Only 16 of the listed crystals were compared, so the rest are unchecked, as are films of Sb, Bi and compounds.", "properties": {"work of adhesion": {"bar": "missed, with an error in a change of 0.73 J/m² where at most 0.45 was allowed, and 73% of signs right where 80% were needed", "least_change_taken_as_resolved": "0.8 J/m²"}}, "failed": {"a work of adhesion's change between two substrates": "an error in a change of 0.68 J/m², against a bar of 0.45 and 0.60 for predicting no change"}}, "warnings": ["The film is perfectly ordered, and none of its elements is let gather at a face. Its contact angle is only formal."], "work_of_adhesion_J_per_m2": 1.01, "work_to_part_J_per_m2": 1.01, "work_to_part_before_sides_relax_J_per_m2": 1.24, "work_to_part_by_PET_MAD_J_per_m2": 0.61, "given_back_as_sides_relax_J_per_m2": {"film": 0.1, "ceramic": 0.14}, "contact_angle_degrees": 106, "metal_surface_energy_J_per_m2": 1.41, "ceramic_surface_energy_mean_of_both_faces_J_per_m2": 1.63, "first_layer_above_highest_ceramic_atom_angstrom": 1.98, "first_layer_to_nearest_ceramic_atom": {"Au–O": {"least_angstrom": 2.31, "mean_angstrom": 2.97, "film_atoms": 11, "film_atoms_near_the_least": 3, "near_means_within_angstrom": 0.35}, "Au–Sr": {"least_angstrom": 3.09, "mean_angstrom": 3.56, "film_atoms": 11, "film_atoms_near_the_least": 4, "near_means_within_angstrom": 0.35}, "Au–Hf": {"least_angstrom": 3.19, "mean_angstrom": 3.68, "film_atoms": 11, "film_atoms_near_the_least": 6, "near_means_within_angstrom": 0.35}, "Cu–O": {"least_angstrom": 1.95, "mean_angstrom": 2.68, "film_atoms": 11, "film_atoms_near_the_least": 4, "near_means_within_angstrom": 0.35}, "Cu–Sr": {"least_angstrom": 3.21, "mean_angstrom": 3.57, "film_atoms": 11, "film_atoms_near_the_least": 4, "near_means_within_angstrom": 0.35}, "Cu–Hf": {"least_angstrom": 3.15, "mean_angstrom": 3.68, "film_atoms": 11, "film_atoms_near_the_least": 6, "near_means_within_angstrom": 0.35}}, "in_the_top_angstrom_of_a_cell_of_the_bare_face": "4 O, 2 Sr and 2 Hf", "area_angstrom2": 141.2, "film_principal_strains": [0.05, -0.0531], "angle_as_laid_between_film_shortest_in_plane_bond_and_face_shortest_repeat_degrees": 8.0, "k_mesh": [3, 2, 1], "electron_barrier_with_HSE06_edges_eV": 2.47, "ceramic_HSE06_gap_on_its_mesh_eV": 5.88, "barrier_range_over_the_middle_atoms_eV": 0.29, "barrier_definition": "The bulk's HSE06 conduction edge, lined up on the electrostatic potential at the slab's middle atoms, less the slab's r²SCAN+rVV10 Fermi level. The range is the span of those atoms' line-ups. That span is between single sites of a thin, relaxed slab, and isn't the mean's error. In 173 test designs the innermost atoms alone moved the mean by at most about 0.25 eV.", "bulk_HSE06_and_r2SCAN_edges_seconds_on_16_CPUs": 79, "crystals": ["SrHfO₃ is indexed in Pnma, with a = 5.781 Å, b = 8.139 Å, c = 5.754 Å, as DFT relaxed it. It started from the Materials Project's entry mp-3378, which PET-MAD relaxed first.", "CuAu is indexed in P4/mmm, with a = 2.845 Å, c = 3.533 Å, as DFT relaxed it. It started from the Crystallography Open Database's entry 9004223, which PET-MAD relaxed first."], "structure_relaxed_by_PET_MAD": {"cell_angstrom": [[5.781, 8.139, 0.0], [-11.562, 8.139, 0.0], [0.0, 0.0, 30.38]], "elements": ["O", "O", "O", "O", "O", "O", "O", "O", "O", "Sr", "Sr", "Sr", "Hf", "Hf", "Hf", "Hf", "Hf", "Hf", "Sr", "Sr", "Sr", "O", "O", "O", "O", "O", "O", "O", "O", "O", "O", "O", "O", "O", "O", "O", "O", "O", "O", "Sr", "Sr", "Sr", "Hf", "Hf", "Hf", "Hf", "Hf", "Hf", "Sr", "Sr", "Sr", "O", "O", "O", "O", "O", "O", "O", "O", "O", "O", "O", "O", "O", "O", "O", "O", "O", "O", "Sr", "Sr", "Sr", "Hf", "Hf", "Hf", "Hf", "Hf", "Hf", "Sr", "Sr", "Sr", "O", "O", "O", "O", "O", "O", "O", "O", "O", "O", "O", "O", "O", "O", "O", "O", "O", "O", "Sr", "Sr", "Sr", "Hf", "Hf", "Hf", "Hf", "Hf", "Hf", "Sr", "Sr", "Sr", "O", "O", "O", "O", "O", "O", "O", "O", "O", "Cu", "Cu", "Cu", "Cu", "Cu", "Cu", "Cu", "Cu", "Cu", "Cu", "Cu", "Au", "Au", "Au", "Au", "Au", "Au", "Au", "Au", "Au", "Au", "Au", "Cu", "Cu", "Cu", "Cu", "Cu", "Cu", "Cu", "Cu", "Cu", "Cu", "Cu", "Au", "Au", "Au", "Au", "Au", "Au", "Au", "Au", "Au", "Au", "Au", "Cu", "Cu", "Cu", "Cu", "Cu", "Cu", "Cu", "Cu", "Cu", "Cu", "Cu", "Au", "Au", "Au", "Au", "Au", "Au", "Au", "Au", "Au", "Au", "Au", "Cu", "Cu", "Cu", "Cu", "Cu", "Cu", "Cu", "Cu", "Cu", "Cu", "Cu", "Au", "Au", "Au", "Au", "Au", "Au", "Au", "Au", "Au", "Au", "Au"], "positions_angstrom": [[-7.68, 8.093, 5.5], [3.882, 8.093, 5.5], [-1.899, 8.093, 5.5], [-1.899, 12.255, 5.5], [-7.68, 12.255, 5.5], [-1.899, 4.115, 5.5], [0.201, 10.174, 6.038], [-5.58, 10.174, 6.038], [0.201, 2.034, 6.038], [-3.05, 14.244, 6.349], [2.731, 6.104, 6.349], [-3.05, 6.104, 6.349], [-6.023, 8.187, 6.476], [5.54, 8.187, 6.476], [-0.242, 8.187, 6.476], [-6.023, 12.161, 6.476], [-0.242, 4.021, 6.476], [-0.242, 12.161, 6.476], [-3.032, 10.174, 6.189], [-8.813, 10.174, 6.189], [2.749, 10.174, 6.189], [-5.636, 14.243, 6.472], [0.145, 6.104, 6.472], [-5.636, 6.104, 6.472], [-4.126, 12.039, 7.608], [1.655, 3.899, 7.608], [-4.126, 3.899, 7.608], [-4.126, 8.309, 7.608], [-9.907, 8.309, 7.608], [1.655, 8.309, 7.608], [-1.138, 8.389, 8.194], [-6.919, 8.389, 8.194], [4.643, 8.389, 8.194], [-1.138, 11.958, 8.194], [-6.919, 11.958, 8.194], [-1.138, 3.819, 8.194], [-8.516, 6.104, 8.876], [3.046, 6.104, 8.876], [-2.735, 6.104, 8.876], [-5.62, 10.174, 9.342], [0.161, 2.034, 9.342], [0.161, 10.174, 9.342], [-2.946, 8.123, 9.261], [-8.727, 8.123, 9.261], [2.835, 8.123, 9.261], [-2.946, 12.225, 9.261], [2.835, 4.086, 9.261], [-2.946, 4.086, 9.261], [-5.932, 6.104, 9.324], [-5.932, 14.243, 9.324], [-0.151, 6.104, 9.324], [-2.992, 10.174, 9.632], [-8.772, 10.174, 9.632], [2.79, 10.174, 9.632], [-4.524, 12.51, 10.546], [1.257, 4.371, 10.546], [-4.524, 4.371, 10.546], [-10.305, 7.838, 10.546], [1.257, 7.838, 10.546], [-4.524, 7.838, 10.546], [-7.42, 7.858, 10.951], [4.145, 7.855, 10.95], [-1.64, 7.871, 10.954], [-1.649, 12.475, 10.968], [-7.427, 12.479, 10.97], [-1.653, 4.34, 10.974], [-0.041, 10.184, 11.84], [-5.884, 10.176, 11.856], [-0.087, 2.042, 11.872], [-3.042, 14.249, 12.156], [2.735, 6.106, 12.157], [-3.043, 6.115, 12.156], [-5.824, 8.127, 12.207], [5.737, 8.119, 12.209], [-0.042, 8.133, 12.215], [-5.814, 12.224, 12.218], [-0.046, 4.092, 12.217], [-0.042, 12.224, 12.212], [-2.732, 10.185, 12.122], [-8.54, 10.191, 12.141], [-2.769, 2.061, 12.144], [-5.624, 14.238, 12.593], [0.125, 6.113, 12.594], [-5.638, 6.102, 12.576], [-4.053, 11.895, 13.384], [1.718, 3.83, 13.375], [-4.059, 3.863, 13.374], [-4.022, 8.43, 13.305], [-9.786, 8.367, 13.258], [1.786, 8.361, 13.248], [-1.228, 8.406, 13.868], [-6.983, 8.275, 13.882], [4.571, 8.304, 13.885], [-1.231, 11.994, 13.896], [-6.989, 12.05, 13.897], [-1.199, 3.92, 13.921], [-8.579, 6.081, 14.786], [2.979, 6.096, 14.81], [-2.737, 6.133, 14.777], [-5.886, 10.166, 15.198], [-0.113, 2.038, 15.209], [-0.084, 10.208, 15.268], [-3.05, 8.16, 14.998], [-8.853, 8.15, 14.975], [2.711, 8.166, 14.968], [-3.043, 12.18, 15.067], [2.765, 4.021, 15.038], [-3.031, 4.069, 15.044], [-5.985, 6.093, 15.096], [-5.984, 14.236, 15.142], [-0.145, 6.052, 15.148], [-2.748, 10.157, 15.587], [-8.498, 10.139, 15.284], [-2.794, 2.045, 15.286], [-4.754, 12.303, 16.057], [1.122, 4.083, 16.166], [-4.688, 4.233, 16.139], [-10.574, 8.088, 15.917], [0.973, 8.078, 15.879], [-4.778, 8.025, 15.933], [2.88, 18.252, 17.817], [-0.797, 15.363, 18.186], [1.255, 20.538, 17.988], [-2.359, 17.54, 18.116], [-0.191, 22.787, 18.337], [-4.059, 19.881, 18.008], [-1.82, 24.919, 18.195], [-5.441, 22.052, 18.328], [-9.217, 18.995, 18.164], [-7.105, 24.157, 18.165], [-10.717, 21.119, 18.01], [3.949, 20.85, 17.983], [0.19, 17.859, 18.309], [-3.342, 14.957, 18.112], [-1.417, 20.08, 18.038], [-5.015, 17.129, 18.217], [-2.749, 22.423, 18.025], [-6.686, 19.304, 18.187], [-4.483, 24.54, 18.191], [-8.019, 21.627, 17.995], [-6.167, 26.706, 18.348], [1.822, 15.62, 18.147], [4.322, 19.558, 20.469], [0.694, 16.472, 20.459], [2.746, 21.696, 20.361], [-0.916, 18.784, 20.453], [-4.591, 15.738, 20.424], [-2.534, 20.954, 20.345], [-6.155, 17.961, 20.421], [-4.092, 23.128, 20.371], [-7.79, 20.237, 20.402], [-5.62, 25.322, 20.462], [-9.349, 22.422, 20.336], [1.764, 19.139, 20.272], [-1.976, 16.149, 20.443], [0.121, 21.272, 20.399], [-3.525, 18.4, 20.328], [-1.485, 23.501, 20.483], [-5.155, 20.546, 20.428], [-3.025, 25.76, 20.422], [-6.76, 22.777, 20.466], [-10.382, 19.85, 20.402], [-8.274, 25.063, 20.352], [-0.395, 13.907, 20.342], [2.073, 17.687, 22.664], [-1.605, 14.727, 22.664], [0.497, 19.906, 22.664], [-3.182, 16.947, 22.664], [-1.08, 22.126, 22.664], [-4.759, 19.166, 22.664], [-2.656, 24.346, 22.664], [-6.335, 21.386, 22.664], [-4.233, 26.566, 22.664], [-7.912, 23.606, 22.664], [-11.591, 20.646, 22.664], [3.124, 20.276, 22.664], [-0.554, 17.317, 22.664], [1.548, 22.496, 22.664], [-2.131, 19.536, 22.664], [-5.81, 16.577, 22.664], [-3.708, 21.756, 22.664], [-7.386, 18.796, 22.664], [-5.284, 23.976, 22.664], [-8.963, 21.016, 22.664], [-6.861, 26.196, 22.664], [1.022, 15.097, 22.664], [3.521, 18.851, 24.88], [-0.158, 15.891, 24.88], [1.944, 21.071, 24.88], [-1.735, 18.111, 24.88], [0.368, 23.291, 24.88], [-3.311, 20.331, 24.88], [-6.99, 17.371, 24.88], [-4.888, 22.551, 24.88], [-8.567, 19.591, 24.88], [-6.465, 24.77, 24.88], [-10.144, 21.811, 24.88], [0.893, 18.481, 24.88], [-2.786, 15.521, 24.88], [-0.684, 20.701, 24.88], [-4.362, 17.741, 24.88], [-2.26, 22.921, 24.88], [-5.939, 19.961, 24.88], [-3.837, 25.14, 24.88], [-7.516, 22.181, 24.88], [-5.414, 27.36, 24.88], [-9.092, 24.401, 24.88], [-1.209, 13.302, 24.88]]}, "structure_relaxed_by_DFT": {"cell_angstrom": [[5.781, 8.139, 0.0], [-11.562, 8.139, 0.0], [0.0, 0.0, 30.38]], "elements": ["O", "O", "O", "O", "O", "O", "O", "O", "O", "Sr", "Sr", "Sr", "Hf", "Hf", "Hf", "Hf", "Hf", "Hf", "Sr", "Sr", "Sr", "O", "O", "O", "O", "O", "O", "O", "O", "O", "O", "O", "O", "O", "O", "O", "O", "O", "O", "Sr", "Sr", "Sr", "Hf", "Hf", "Hf", "Hf", "Hf", "Hf", "Sr", "Sr", "Sr", "O", "O", "O", "O", "O", "O", "O", "O", "O", "O", "O", "O", "O", "O", "O", "O", "O", "O", "Sr", "Sr", "Sr", "Hf", "Hf", "Hf", "Hf", "Hf", "Hf", "Sr", "Sr", "Sr", "O", "O", "O", "O", "O", "O", "O", "O", "O", "O", "O", "O", "O", "O", "O", "O", "O", "O", "Sr", "Sr", "Sr", "Hf", "Hf", "Hf", "Hf", "Hf", "Hf", "Sr", "Sr", "Sr", "O", "O", "O", "O", "O", "O", "O", "O", "O", "Cu", "Cu", "Cu", "Cu", "Cu", "Cu", "Cu", "Cu", "Cu", "Cu", "Cu", "Au", "Au", "Au", "Au", "Au", "Au", "Au", "Au", "Au", "Au", "Au", "Cu", "Cu", "Cu", "Cu", "Cu", "Cu", "Cu", "Cu", "Cu", "Cu", "Cu", "Au", "Au", "Au", "Au", "Au", "Au", "Au", "Au", "Au", "Au", "Au", "Cu", "Cu", "Cu", "Cu", "Cu", "Cu", "Cu", "Cu", "Cu", "Cu", "Cu", "Au", "Au", "Au", "Au", "Au", "Au", "Au", "Au", "Au", "Au", "Au", "Cu", "Cu", "Cu", "Cu", "Cu", "Cu", "Cu", "Cu", "Cu", "Cu", "Cu", "Au", "Au", "Au", "Au", "Au", "Au", "Au", "Au", "Au", "Au", "Au"], "positions_angstrom": [[-7.68, 8.093, 5.5], [3.882, 8.093, 5.5], [-1.899, 8.093, 5.5], [-1.899, 12.255, 5.5], [-7.68, 12.255, 5.5], [-1.899, 4.115, 5.5], [0.201, 10.174, 6.038], [-5.58, 10.174, 6.038], [0.201, 2.034, 6.038], [-3.05, 14.244, 6.349], [2.731, 6.104, 6.349], [-3.05, 6.104, 6.349], [-6.023, 8.187, 6.476], [5.54, 8.187, 6.476], [-0.242, 8.187, 6.476], [-6.023, 12.161, 6.476], [-0.242, 4.021, 6.476], [-0.242, 12.161, 6.476], [-3.032, 10.174, 6.189], [-8.813, 10.174, 6.189], [2.749, 10.174, 6.189], [-5.636, 14.243, 6.472], [0.145, 6.104, 6.472], [-5.636, 6.104, 6.472], [-4.126, 12.039, 7.608], [1.655, 3.899, 7.608], [-4.126, 3.899, 7.608], [-4.126, 8.309, 7.608], [-9.907, 8.309, 7.608], [1.655, 8.309, 7.608], [-1.138, 8.389, 8.194], [-6.919, 8.389, 8.194], [4.643, 8.389, 8.194], [-1.138, 11.958, 8.194], [-6.919, 11.958, 8.194], [-1.138, 3.819, 8.194], [-8.516, 6.104, 8.876], [3.046, 6.104, 8.876], [-2.735, 6.104, 8.876], [-5.62, 10.174, 9.342], [0.161, 2.034, 9.342], [0.161, 10.174, 9.342], [-2.946, 8.123, 9.261], [-8.727, 8.123, 9.261], [2.835, 8.123, 9.261], [-2.946, 12.225, 9.261], [2.835, 4.086, 9.261], [-2.946, 4.086, 9.261], [-5.932, 6.104, 9.324], [-5.932, 14.243, 9.324], [-0.151, 6.104, 9.324], [-2.992, 10.174, 9.632], [-8.772, 10.174, 9.632], [2.79, 10.174, 9.632], [-4.524, 12.51, 10.546], [1.257, 4.371, 10.546], [-4.524, 4.371, 10.546], [-10.305, 7.838, 10.546], [1.257, 7.838, 10.546], [-4.524, 7.838, 10.546], [-7.423, 7.859, 10.941], [4.143, 7.857, 10.94], [-1.639, 7.874, 10.943], [-1.648, 12.477, 10.955], [-7.427, 12.484, 10.957], [-1.65, 4.345, 10.958], [-0.041, 10.186, 11.83], [-5.893, 10.176, 11.844], [-0.086, 2.042, 11.859], [-3.043, 14.248, 12.156], [2.739, 6.108, 12.163], [-3.041, 6.113, 12.15], [-5.824, 8.129, 12.2], [5.739, 8.123, 12.202], [-0.037, 8.136, 12.209], [-5.813, 12.222, 12.212], [-0.042, 4.092, 12.21], [-0.039, 12.225, 12.206], [-2.715, 10.185, 12.129], [-8.53, 10.193, 12.145], [-2.757, 2.06, 12.153], [-5.632, 14.24, 12.579], [0.114, 6.114, 12.586], [-5.646, 6.103, 12.563], [-4.061, 11.893, 13.372], [1.719, 3.835, 13.365], [-4.063, 3.862, 13.363], [-4.03, 8.436, 13.3], [-9.794, 8.377, 13.257], [1.78, 8.363, 13.254], [-1.235, 8.426, 13.849], [-6.988, 8.273, 13.871], [4.559, 8.31, 13.87], [-1.24, 11.995, 13.883], [-6.987, 12.054, 13.887], [-1.208, 3.911, 13.9], [-8.604, 6.086, 14.77], [2.974, 6.1, 14.812], [-2.724, 6.134, 14.749], [-5.873, 10.159, 15.186], [-0.12, 2.05, 15.195], [-0.079, 10.224, 15.254], [-3.047, 8.157, 14.982], [-8.86, 8.156, 14.972], [2.707, 8.168, 14.975], [-3.055, 12.182, 15.058], [2.766, 4.023, 15.033], [-3.04, 4.081, 15.037], [-6.012, 6.095, 15.074], [-5.977, 14.244, 15.111], [-0.139, 6.042, 15.13], [-2.765, 10.156, 15.577], [-8.486, 10.143, 15.278], [-2.808, 2.051, 15.295], [-4.765, 12.3, 16.035], [1.106, 4.073, 16.121], [-4.711, 4.255, 16.096], [-10.587, 8.11, 15.893], [0.952, 8.083, 15.852], [-4.773, 7.997, 15.908], [2.888, 18.236, 17.784], [-0.788, 15.387, 18.153], [1.231, 20.559, 17.965], [-2.331, 17.502, 18.072], [-0.18, 22.797, 18.292], [-4.076, 19.9, 17.97], [-1.799, 24.906, 18.16], [-5.42, 22.075, 18.301], [-9.212, 18.991, 18.118], [-7.088, 24.147, 18.134], [-10.71, 21.116, 17.973], [3.946, 20.83, 17.957], [0.218, 17.876, 18.285], [-3.334, 14.94, 18.089], [-1.436, 20.056, 18.024], [-4.989, 17.136, 18.168], [-2.759, 22.405, 18.023], [-6.677, 19.292, 18.184], [-4.46, 24.555, 18.123], [-8.016, 21.606, 17.962], [-6.152, 26.699, 18.323], [1.837, 15.625, 18.086], [4.35, 19.587, 20.434], [0.716, 16.467, 20.403], [2.774, 21.698, 20.336], [-0.893, 18.803, 20.421], [-4.578, 15.734, 20.366], [-2.512, 20.96, 20.326], [-6.131, 17.959, 20.381], [-4.084, 23.137, 20.319], [-7.771, 20.257, 20.373], [-5.595, 25.319, 20.41], [-9.336, 22.428, 20.285], [1.78, 19.142, 20.243], [-1.963, 16.155, 20.398], [0.143, 21.286, 20.35], [-3.51, 18.402, 20.275], [-1.471, 23.51, 20.433], [-5.141, 20.55, 20.382], [-3.01, 25.763, 20.366], [-6.747, 22.785, 20.413], [-10.363, 19.853, 20.353], [-8.254, 25.074, 20.302], [-0.371, 13.918, 20.284], [2.06, 17.684, 22.588], [-1.619, 14.724, 22.588], [0.483, 19.904, 22.588], [-3.196, 16.944, 22.588], [-1.094, 22.124, 22.588], [-4.773, 19.164, 22.588], [-2.67, 24.344, 22.588], [-6.349, 21.384, 22.588], [-4.247, 26.564, 22.588], [-7.926, 23.604, 22.588], [-11.605, 20.644, 22.588], [3.111, 20.274, 22.588], [-0.568, 17.314, 22.588], [1.534, 22.494, 22.588], [-2.145, 19.534, 22.588], [-5.824, 16.574, 22.588], [-3.722, 21.754, 22.588], [-7.4, 18.794, 22.588], [-5.298, 23.974, 22.588], [-8.977, 21.014, 22.588], [-6.875, 26.194, 22.588], [1.008, 15.094, 22.588], [3.507, 18.849, 24.804], [-0.172, 15.889, 24.804], [1.93, 21.068, 24.804], [-1.749, 18.109, 24.804], [0.354, 23.288, 24.804], [-3.325, 20.329, 24.804], [-7.004, 17.369, 24.804], [-4.902, 22.548, 24.804], [-8.581, 19.589, 24.804], [-6.478, 24.768, 24.804], [-10.157, 21.808, 24.804], [0.879, 18.479, 24.804], [-2.8, 15.519, 24.804], [-0.698, 20.699, 24.804], [-4.376, 17.739, 24.804], [-2.274, 22.918, 24.804], [-5.953, 19.959, 24.804], [-3.851, 25.138, 24.804], [-7.53, 22.178, 24.804], [-5.427, 27.358, 24.804], [-9.106, 24.398, 24.804], [-1.223, 13.299, 24.804]]}, "run_times": ["search of a film's placings with PET-MAD (208 atoms): 141 s on 16 vCPUs (Intel Xeon).", "r²SCAN+rVV10 relaxation of a slab, 5 runs (88 to 208 atoms): 182 to 879 s each on 16 vCPUs (AMD EPYC, Intel Xeon).", "r²SCAN+rVV10 levels of a slab (208 atoms): 379 s on 16 vCPUs (AMD EPYC)."]}